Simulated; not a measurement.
{"formula": "Sc4PtGa3", "space_group": "P4/mmm", "property": "Bader charges", "method": {"name": "r²SCAN, with Bader's analysis of the density", "program": "our DFT code", "known_error": "In our tests on over 100 crystals, our DFT code's and VASP's mean charges of an element differed by 0.01 e in the median, and by about 0.3 e at most, in perchlorates, where our DFT code's match a calculation with all the electrons."}, "notes": ["Sites are numbered by element in the order of the structure's list, and are given only where an element's atoms differ by 0.05 e or more.", "A Bader charge is not an oxidation state: in a salt it's usually smaller, and in an alloy it also counts how the atoms share the space.", "Our own script averages the atoms' charges, and gives any maximum of the density on a bond between two like atoms of a non-metal or metalloid to those atoms.", "Electrons between the atoms, as in an electride, count as an atom's unless the density has a maximum there.", "The values leave out spin–orbit coupling."], "caution": "The crystal's structure or ground state is in some doubt; see the notes after the results.", "structure": {"cell": {"a": 3.349, "c": 13.139}, "sites": [["Sc", "2g", 0, 0, 0.1193], ["Sc", "2g", 0, 0, 0.3727], ["Pt", "1c", 0.5, 0.5, 0], ["Ga", "1d", 0.5, 0.5, 0.5], ["Ga", "2h", 0.5, 0.5, 0.2468]], "relaxed_in": "r²SCAN", "starting_structure": "a calculated one from the Alexandria database"}, "values": {"mean_charges_e": {"Sc": 1.47, "Pt": -1.91, "Ga": -1.32}, "charges_of_unlike_sites_e": {"Sc1": 1.56, "Sc2": 1.38, "Ga1": -1.37, "Ga2": -1.29}, "mean_basin_volumes_Å3": {"Sc": 11.6, "Pt": 26.8, "Ga": 24.7}}, "ground_state": {"method": "r²SCAN", "program": "our DFT code", "energy_above_hull_meV_per_atom": 47, "magnetic_order": "none"}, "notes_on_the_results": {"notes": ["The remaining notes are on the crystal's structure and ground state.", "Another structure of this formula, one from OQMD in space group Pmm2, lies 26 meV per atom below the crystal."]}, "run_times": {"this_property": ["Our DFT code, r²SCAN single point with Bader charges (8 atoms, 576 k-points): 41 s on 4 vCPUs (Intel Xeon)."]}}